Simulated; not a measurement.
{"guest": "Rh", "face": "IrSi(011)", "about": "Rh in place of Ir, from the face inwards. That bears on whether it gathers at the face of a growing film of IrSi, or is buried in it. The face was cut from the crystal with a = 5.56, b = 3.29, c = 6.27 Å, with Si outermost.", "method": "Plane-wave PAW DFT in VASP 6.6.1, with its usual datasets at 450 eV. rev-vdW-DF2 made the structures, from the proposals of the learned potential PET-MAD. RPBE, BEEF-vdW and r²SCAN+rVV10 are single points on those, with all lengths scaled to each one's own lattice. The face is an ideal one, in a small cell with no other defect, and energies are electronic unless they say otherwise. The slab is Ir32Si32, 10.3 Å thick with its lowest 20 atoms held, in a cell of 0.79 nm² by 24.1 Å. Its k-mesh is 3×3 for structures and 4×4 shifted for energies, which are extrapolated from a Gaussian smearing of 0.2 eV, and have a dipole correction. The slab's runs have no spin, and each state was tested for a magnet from one start in rev-vdW-DF2. Against rev-vdW-DF2's, lengths are +0.6% in RPBE, +0.3% in BEEF-vdW, -0.5% in r²SCAN+rVV10. The guest is counted from solid Rh, and the atom that it replaces from solid Ir, which needn't be in equilibrium with this compound.", "search": "One Ir atom was replaced in each of 3 of its planes. At each site, PET-MAD relaxed 32 starts up to 1.5 Å off the site, and DFT the lowest one or two that stayed within 2.4 Å of it and left the other atoms on theirs. Any structure in which whole planes of the film had slid was set aside, even if lower, since these values are for the unfaulted film. The guest may be lower between the atoms, on top of the face, or where a neighbour has filled the site, none of which is sought here, and nor is any barrier.", "known_errors": ["Our check against measurements, mostly quoted ones, had only lone atoms in pure metals, with no halogen and only two on a lattice site. It added the interstitials' zero-point energies. For the deepest H's energy against the enthalpy of solution in the bulk, in 14 cases (H), rev-vdW-DF2 was off by a mean 0.11 eV (24% of their mean size), and by 21% in the changes between them, which met our mark. The first figure is 42% in RPBE, 52% in BEEF-vdW and 23% in r²SCAN+rVV10. For the face's state against the deepest, beside the enthalpy of segregation, in 15 cases (C, S, Si and H), rev-vdW-DF2 was off by a mean 0.29 eV (23% of their mean size), and by 56% in the changes between them, which missed our mark. The first figure is 25% in RPBE, 25% in BEEF-vdW and 30% in r²SCAN+rVV10. Those on a lattice site were off by 0.70 eV (50%) and 0.75 eV (79%), against measurements that we had marked beforehand as weak.", "In random samples, the differences between a case's states and tops moved by a mean 0.01 eV (1% of their mean size) and at most 0.10 eV, in 174 cases, with two more k-points each way in rev-vdW-DF2. Lone atoms' formation energies then moved by a mean 0.01 eV (1% of their mean size) and at most 0.14 eV, in 171 cases. The Bader charges' grid wasn't tested.", "Our DFT code, a second code with its own datasets, differed on the energies between states and tops by a mean 0.02 eV (1% of their mean size) and at most 0.14 eV, in 122 cases, and in r²SCAN+rVV10 by a mean 0.02 eV (1% of their mean size) and at most 0.15 eV, in 122 cases. It didn't repeat the formation energies.", "On lattice sites, a larger slab moved those differences in rev-vdW-DF2 by a mean 0.11 eV (13% of their mean size) and at most 0.53 eV, in 18 cases, and the formation energies by a mean 0.09 eV (5% of their mean size) and at most 0.59 eV, in 20 cases.", "Between the atoms, a larger slab moved those differences in rev-vdW-DF2 by a mean 0.08 eV (4% of their mean size) and at most 0.37 eV, in 9 cases, and the formation energies by a mean 0.05 eV (4% of their mean size) and at most 0.20 eV, in 9 cases.", "With three times the starts, on the same potential, 1 of 119 states and 1 of 15 tops were new or over 0.05 eV lower."], "sites": [{"site_under_the_outermost_atoms_Å": 0.6, "the_guest_lies": "in the site", "formation_energy_eV": {"rev-vdW-DF2": -0.37, "RPBE": -0.32, "BEEF-vdW": -0.32, "r²SCAN+rVV10": -0.31, "range": "0.06 eV, 18% of their mean size", "signs": "agree"}, "energy_over_that_at_3.5_Å_eV": {"rev-vdW-DF2": 0.0, "RPBE": 0.01, "BEEF-vdW": 0.0, "r²SCAN+rVV10": 0.01, "range": "0.01 eV, of values near zero", "signs": "too near zero to tell"}, "in_rev-vdW-DF2": {"move_off_the_site_Å": 0.03, "height_over_the_clean_face's_outermost_atoms_Å": -0.57, "nearest_neighbours_Å": {"Si": [2.37, 2.37, 2.42, 2.44, 2.45], "Ir": [2.8, 2.88]}, "bader_charge_e": -0.81, "largest_move_of_a_film_atom_Å": 0.06, "it_and_its_neighbours_Å": "Rh 0.00 0.00 -0.57; Si 0.95 -2.09 -0.03; Si -0.31 -1.09 -2.65; Si -2.30 -0.50 -0.02; Si -0.17 2.24 -1.53; Si 2.21 -0.43 -1.53; Ir -1.27 -2.48 -0.85; Ir 2.16 1.89 -0.88"}}, {"site_under_the_outermost_atoms_Å": 0.8, "the_guest_lies": "in the site", "formation_energy_eV": {"rev-vdW-DF2": -0.38, "RPBE": -0.34, "BEEF-vdW": -0.33, "r²SCAN+rVV10": -0.32, "range": "0.06 eV, 18% of their mean size", "signs": "agree"}, "energy_over_that_at_3.5_Å_eV": {"rev-vdW-DF2": -0.01, "RPBE": -0.01, "BEEF-vdW": -0.02, "r²SCAN+rVV10": 0.01, "range": "0.03 eV, of values near zero", "signs": "too near zero to tell"}, "in_rev-vdW-DF2": {"move_off_the_site_Å": 0.03, "height_over_the_clean_face's_outermost_atoms_Å": -0.81, "nearest_neighbours_Å": {"Si": [2.37, 2.41, 2.42, 2.44, 2.51], "Ir": [2.8, 2.88]}, "bader_charge_e": -0.69, "largest_move_of_a_film_atom_Å": 0.03, "it_and_its_neighbours_Å": "Rh 0.00 0.00 -0.81; Si -2.18 0.50 -0.03; Si 2.25 0.49 -1.52; Si 0.15 -2.28 -0.02; Si -0.90 2.15 -1.53; Si -1.16 -1.24 -2.66; Ir -2.11 -1.83 -0.58; Ir 1.32 2.55 -0.59"}}, {"site_under_the_outermost_atoms_Å": 3.5, "the_guest_lies": "in the site", "formation_energy_eV": {"rev-vdW-DF2": -0.36, "RPBE": -0.33, "BEEF-vdW": -0.32, "r²SCAN+rVV10": -0.33, "range": "0.04 eV, 12% of their mean size", "signs": "agree"}, "in_rev-vdW-DF2": {"move_off_the_site_Å": 0.02, "height_over_the_clean_face's_outermost_atoms_Å": -3.51, "nearest_neighbours_Å": {"Si": [2.38, 2.43, 2.44, 2.45, 2.52, 2.61], "Ir": [2.82, 2.83]}, "bader_charge_e": -0.74, "largest_move_of_a_film_atom_Å": 0.04, "it_and_its_neighbours_Å": "Rh 0.00 0.00 -3.51; Si 1.10 0.45 -5.58; Si 2.24 -0.44 -2.69; Si 0.95 -2.03 -4.48; Si -0.09 2.31 -2.68; Si -2.28 -0.43 -4.49; Si -0.97 -1.41 -1.55; Ir 2.11 1.86 -3.71; Ir -1.32 -2.49 -3.72"}}], "run_times": ["rev-vdW-DF2 single points on a crystal at several volumes in VASP, 3 runs (1 to 8 atoms): 359 to 931 s each on 16 vCPUs (AMD EPYC).", "RPBE single points on a crystal at several volumes in VASP, 3 runs (1 to 8 atoms): 28 to 225 s each on 16 vCPUs (AMD EPYC, Intel Xeon).", "BEEF-vdW single points on a crystal at several volumes in VASP, 3 runs (1 to 8 atoms): 226 to 875 s each on 16 vCPUs (AMD EPYC, Intel Xeon).", "r²SCAN+rVV10 single points on a crystal at several volumes in VASP, 3 runs (1 to 8 atoms): 80 to 589 s each on 16 vCPUs (AMD EPYC).", "a search with the learned potential PET-MAD, 4 runs (64 atoms): 45 to 81 s each on 16 vCPUs (AMD EPYC, Intel Xeon).", "rev-vdW-DF2 relaxation of a slab in VASP, with the learned potential PET-MAD choosing the steps, 5 runs (64 atoms): 1,148 to 1,712 s each on 16 vCPUs (AMD EPYC, Intel Xeon).", "rev-vdW-DF2 single point on a slab in VASP, with Bader's charges by critic2, 4 runs (64 atoms): 495 to 685 s each on 16 vCPUs (AMD EPYC).", "RPBE, BEEF-vdW and r²SCAN+rVV10 single points on a slab in VASP, 4 runs (64 atoms): 1,729 to 2,948 s each on 16 vCPUs (AMD EPYC).", "rev-vdW-DF2 test for spin in VASP, 4 runs (64 atoms): 1,106 to 1,761 s each on 16 vCPUs (AMD EPYC)."]}